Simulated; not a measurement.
{"formula": "CsYTe3O8", "space_group": "R-3", "property": "each d shell's own U and V, and the gap and moments with them", "method": {"name": "linear response for U and V, starting from the crystal as relaxed in r²SCAN", "program": "dft", "settings": {"element": "Y"}, "run_in": "PBEsol+U+V", "as_run": ["The DFT code calculated U and V by linear response in PBEsol, without spin and with no atom moved, and repeated that until they were self-consistent."], "by_quantity": ["band gap: PBEsol with its own U and V"], "in_general": "U, the repulsion within a d shell, and V, that with the ligands' p shells, come from their occupations' response to shifted levels, self-consistently in PBEsol, on the ground state's structure and magnetic order. A U belongs to its functional and orbitals, here the 2+ ions'. Gaps missed measured ones by 0.7 eV on average. A 3d oxide's valence top can be falsely O p, as in LiCoO₂. The DFT code calculates the states, their responses and each U and V. Our own scripts take means, gaps and orbitals' shares from its outputs, and the middle of any V that it gives only as a range.", "caveats": ["U and V are calculated, but the orbitals on which they act were chosen here partly for giving gaps nearer to some measured ones, perhaps including this crystal's."]}, "notes": ["The DFT code calculated U and V by linear response in PBEsol, without spin and with no atom moved, and repeated that until they were self-consistent."], "values": {"mean_U_by_linear_response_in_eV": 3.28, "mean_V_to_the_ligands_by_linear_response_in_eV": 1.16, "band_gap_by_PBEsol+U+V_in_eV": 3.42, "largest_moment_of_an_atom_by_PBEsol+U+V_in_μB": 0, "d_share_of_the_valence-band_top_by_PBEsol+U+V_in_%": 1}, "structure": {"cell": {"a": 7.341, "c": 29.149}, "sites": [["Cs", "6c", 0, 0, 0.1422], ["Y", "3a", 0, 0, 0], ["Y", "3b", 0, 0, 0.5], ["Te", "18f", 0.0011, 0.4972, 0.9402], ["O", "6c", 0, 0, 0.261], ["O", "6c", 0, 0, 0.383], ["O", "18f", 0.0062, 0.2486, 0.9515], ["O", "18f", 0.0413, 0.5244, 0.1227]], "relaxed_in": "r²SCAN", "starting_structure": "a measured one from the Crystallography Open Database"}, "notes_on_the_results": {"notes": ["U: Y1 3.28 and Y2 3.28 eV. V: Y–O 1.16 eV at 2.26 to 2.29 Å.", "Raising the d levels of one Y atom drives electrons out of its shell at 0.166 per eV with the potential held, and at 0.117 once the other electrons have responded, on average over the Y atoms. U is roughly the difference of those two rates' reciprocals.", "Occupations of the natural d orbitals, out of 1: Y1, 1.16 electrons, 0.17 × 2, 0.08 × 3 of each spin; Y2, 1.20 electrons, 0.18 × 2, 0.08 × 2, 0.07 of each spin.", "Band gap: U and V give 3.42 eV, the same U alone gives 3.43 eV, and plain PBEsol gives 3.40 eV.", "Within 0.3 eV of the k-mesh's band edges, the valence band is 67% O p, 14% Te p and 18% other orbitals, and the conduction band 55% Te p, 24% O p, 3% Y d and 18% other orbitals. Here d is counted on the 2+ ions' orbitals, and the other orbitals are all the rest, such as s bands and the other cations' empty shells."]}, "run_times": {"this_calculation": ["PBEsol+U+V self-consistent Hubbard parameters by DFPT with ground states and bands (26 atoms, 4 k-points, 4-point q-mesh): 4.5 min on 16 vCPUs (AMD EPYC)."]}}